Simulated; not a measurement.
{"material": "amorphous Si₃₇Sb₂₀Te₄₃", "nominal_atomic_percent": {"Sb": 20.0, "Si": 37.0, "Te": 43.0}, "how_its_cells_were_made": "A learned potential (a NEP) cooled 6 melts of about 100 atoms (starting temperature 1200 K) at 0.7 K/ps, under 0.3 GPa, and another, PET-MAD, annealed them. VASP, in r²SCAN+rVV10 without spin, then relaxed each glass's atoms and volume at 0 K. The melts were cooled under a load, which was chosen to bring six trial glasses near their measured densities. So fast a quench leaves more disorder than a real glass has, and the composition may really crystallise or unmix.", "cells": 6, "density": {"method": "The volume that VASP's r²SCAN+rVV10 gave after the learned potential's quench.", "known_error": "It was about 4% under the measured density in 32 chalcogenide glasses and films.", "g_per_cm3": 4.62}, "thermal_conductivity": {"method": "Calculated by the harmonic theory of Allen and Feldman, in r²SCAN+rVV10 without spin, by our plane-wave PAW DFT code. That relaxed each cell's atoms again at its volume, to 0.003 eV/Å, and found its force constants by perturbation theory, at 300 eV and Γ. They were interpolated to 4×4×4 wavevectors, with the long-ranged forces of the Born charges. Those forces are left out in cells 1, 2, 3, 4 and 5, where the filled and empty levels at that k-point, which may be a defect's, lie within 0.5 eV, and the levels there are smeared by 0.05 eV. A mode's diffusivity sums its couplings to the others by the heat flux, and we gave that sum's delta function a Gaussian's standard deviation of 0.38 to 0.39 meV, which is four spacings of the lower half of the modes. The modes have Bose–Einstein statistics, and the structure is frozen at every temperature. Anharmonicity, the long free paths of sound waves, any electrons' heat and a film's interfaces are left out.", "known_error": "It usually reads low, and it failed its check on changes. For about 35 chalcogenide glasses and films at room temperature, it gave a median of about 0.75 of the measured value, and 0.6 to 1.15 for eight in ten. Most bulk selenides read about 0.7, as did Ge₂Sb₂Te₅, the best-measured film, while one laboratory's films and two Te-rich glasses mostly read high. It followed the changes among bulk Ge–Ga–Se glasses, but among like tellurides it did worse than assuming none. Other temperatures are unchecked, and many such glasses soften or crystallise below 600 K.", "numerical_tests": "In tests on about ten chalcogenide cells, another k-point moved the value at 300 K by up to 4%, and the recommended 500 eV by about 1% at most. Leaving out the Born charges' forces lowered it by 2 to 6%. VASP's force constants, with our own sum, gave 7% more in one cell. Twice the atoms moved GeSe₂'s by −1 ± 3%.", "at_300_k_w_per_m_k": 0.128, "its_standard_error_over_the_cells": 0.002, "by_cell_at_300_k_w_per_m_k": {"1": 0.123, "2": 0.126, "3": 0.134, "4": 0.128, "5": 0.136, "6": 0.124}, "thermal_diffusivity_at_300_k_mm2_per_s": 0.109, "by_temperature_w_per_m_k": {"100 K": 0.117, "150 K": 0.123, "200 K": 0.126, "250 K": 0.128, "300 K": 0.128, "400 K": 0.129, "500 K": 0.13, "600 K": 0.13}}, "minimum_thermal_conductivity": {"method": "Cahill and Pohl's formula, for comparison, with the speeds of sound from Voigt's averages of VASP's r²SCAN+rVV10 elastic constants. For those a learned potential proposed how the ions follow a strain.", "known_error": "It reads high. For about 35 chalcogenides, the value at 300 K was a median 1.3 times the measured one, and 1.1 to 2.1 for eight in ten. Such cells' Young's moduli average about 14% under the measured ones, so the speeds are probably a little low.", "longitudinal_and_transverse_speeds_km_per_s": [2.64, 1.47], "at_300_k_w_per_m_k": 0.3, "at_high_temperature_w_per_m_k": 0.31}, "thermodynamics": {"method": "Our harmonic sums over the same r²SCAN+rVV10 modes of our DFT code, at constant volume.", "known_error": "They weren't checked against measurements. They leave out anharmonicity, expansion, the glass transition and the configurational entropy.", "heat_capacity_j_per_g_k": {"100 K": 0.178, "150 K": 0.213, "200 K": 0.234, "250 K": 0.247, "300 K": 0.255, "400 K": 0.265, "500 K": 0.269, "600 K": 0.272}, "vibrational_entropy_at_300_k_j_per_k_and_mole_of_atoms": 39.1, "zero_point_energy_mev_per_atom": 32.7}, "vibrations": {"method": "Our sums over the same harmonic r²SCAN+rVV10 modes and Allen–Feldman diffusivities of our DFT code, with the cells pooled. A participation ratio is 1 where all atoms share a mode's energy equally.", "known_error": "They weren't checked against measurements. In four cells of various glasses, VASP's wavenumbers agreed within about 5 cm⁻¹ (root mean square). So small a cell describes the lowest band poorly, and overstates a localised mode's participation ratio.", "columns": ["per cent of the modes", "their mean diffusivity in mm²/s", "per cent of the conductivity at 300 K", "their mean participation ratio at Γ", "per cent of the infrared intensity at Γ, by the Born charges of cell 6"], "by_wavenumber_per_cm": {"0 to 50": [16.1, 0.29, 46.8, 0.3, 5.6], "50 to 100": [28.1, 0.146, 40.6, 0.34, 13.3], "100 to 150": [13.5, 0.046, 6.1, 0.18, 15.2], "150 to 200": [9.6, 0.027, 2.5, 0.13, 11.0], "200 to 250": [3.3, 0.014, 0.4, 0.15, 4.1], "250 to 300": [4.6, 0.012, 0.5, 0.1, 7.5], "300 to 350": [9.0, 0.024, 1.8, 0.08, 24.6], "350 to 400": [5.9, 0.018, 0.8, 0.07, 8.3], "400 to 450": [4.4, 0.012, 0.4, 0.09, 4.9], "450 to 500": [4.5, 0.008, 0.2, 0.08, 4.5], "500 to 550": [1.0, 0.002, 0.0, 0.04, 1.1]}}, "run_times": ["r²SCAN+rVV10 relaxation, perturbation theory and Allen–Feldman sums in our DFT code, 5 runs (100 atoms): 720 to 870 s each on 16 vCPUs (AMD EPYC).", "r²SCAN+rVV10 relaxation, perturbation theory with a field and Allen–Feldman sums in our DFT code (100 atoms): 1,006 s on 16 vCPUs (AMD EPYC)."]}